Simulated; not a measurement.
{"formula": "CsAg2YBr6", "space_group": "R3", "property": "band gap", "method": {"name": "HSE06, without phonons or spin–orbit coupling, but for the values that name the coupling", "program": "dft", "known_error": "In our tests on 80 compounds of Cu or Ag, HSE06 missed the measured gap by 0.35 eV on average, and was usually too narrow."}, "notes": ["HSE06's band edges were sought on its k-mesh, at points where the ground state's bands lie at or near their edges, and where its own levels pointed to a narrower gap. So a place that symmetry doesn't fix is usually taken from those bands, and is only rough.", "Coordinates of k are in the reciprocal axes of the conventional cell."], "caution": "The crystal's structure or ground state is in some doubt; see the notes after the results.", "values": {"band_gap_eV": 3.19, "gap_type": "indirect", "valence_top_at": "near k = (0, 0, 0.5)", "conduction_bottom_at": "Γ", "least_direct_gap_eV": 3.3, "least_direct_gap_at": "near k = (0, 0, 0.15)", "band_gap_with_spin_orbit_eV": 3.16}, "structure": {"cell": {"a": 7.359, "c": 20.321}, "sites": [["Cs", "3a", 0, 0, 0], ["Ag", "3a", 0, 0, 0.2044], ["Ag", "3a", 0, 0, 0.7303], ["Y", "3a", 0, 0, 0.5431], ["Br", "9b", -0.0014, 0.6555, 0.138], ["Br", "9b", 0.128, 0.3355, 0.2988]], "relaxed_in": "r²SCAN+rVV10", "starting_structure": "a calculated one from the Alexandria database"}, "ground_state": {"method": "r²SCAN+rVV10", "program": "dft", "energy_above_hull_meV_per_atom": 56, "band_gap_eV": 2.41, "magnetic_order": "none"}, "notes_on_the_results": {"notes": ["At their nearest, the two edges' k-points lie 0.15 Å⁻¹ apart.", "The gap with spin–orbit coupling is HSE06's, less the 0.03 eV that the coupling takes from the gap in r²SCAN on this structure.", "The remaining notes are on the crystal's structure and ground state.", "The crystal's relaxation moved far from the starting structure."]}, "run_times": {"this_property": ["HSE06 single point with band energies (10 atoms, 3×3×3 k-mesh, bands at 6 k-points): 37 s on 16 vCPUs (Intel Xeon).", "r²SCAN single point, 2 runs (10 atoms): 7 s (3×3×3 k-mesh) and 14 s (5×5×5 k-mesh) on 4 vCPUs (Intel Xeon).", "r²SCAN single point with band energies, 5 runs (10 atoms, 3×3×3 k-mesh): from 12 s (bands at 22 k-points) to 21 s (bands at 7 k-points) on 4 vCPUs (Intel Xeon), summing to 80 s.", "r²SCAN+SOC single point with band energies (10 atoms, 3×3×3 k-mesh, with a search for the band edges over many further k-points): 50 s on 16 vCPUs (Intel Xeon).", "Together these used 30 vCPU-minutes.", "Of these, the runs added for a study of the band edges with spin–orbit coupling (methods run: r²SCAN, r²SCAN+SOC) used 20 vCPU-minutes.", "A calculation may also rest on runs that weren't added for it."]}}